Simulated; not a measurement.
{"formula": "RbKTl2Pb2", "space_group": "P4mm", "property": "relaxed structure and formation energy", "method": {"name": "r²SCAN", "program": "our DFT code", "known_error": "On alloys and other crystals with few anions or none in our tests, it missed measured formation enthalpies by 0.05 eV per atom and volumes by 1.5% on average. Its competing phases and elements may have used any of our builds. Put on one zero, their energies agreed within 0.13 meV per atom in nine of ten, but about one magnetic run in fifty ended in another state."}, "notes": ["A learned potential took the relaxation's first steps, and DFT finished it. No distortion of lower symmetry was looked for, except any that an order of spins or orbitals brings, so the crystal may be unstable against one.", "The hull is built from a list of measured and predicted phases of these elements, in the same method. Most of those were relaxed by a learned potential and then loosely by DFT, which in a few left the potential's cell as it was.", "Without spin–orbit coupling, which lowers free atoms of Tl, Pb, Bi and Po, the cohesive energy is too high.", "The states at the Fermi level are averaged over about 0.1 eV.", "A label such as Tl1 counts that element's sites, in the structure's order.", "The formation energy is relative to bcc Rb, bcc K, hcp Tl and fcc Pb.", "Our list of phases has no other structure of this formula, so none was compared."], "values": {"formation_energy_eV_per_atom": -0.243, "energy_above_hull_meV_per_atom": 1, "cohesive_energy_eV_per_atom": 2.14, "band_gap_eV": 0.0, "states_at_fermi_level_per_eV_per_atom": 0.25, "unenhanced_sommerfeld_coefficient_mJ_per_K2_per_mol_of_atoms": 0.58, "density_g_per_cm3": 6.95, "volume_Å3_per_atom": 37.76, "magnetic_order": "none", "formation_energy_with_spin_orbit_eV_per_atom": -0.288, "band_gap_with_spin_orbit_eV": 0.0, "states_at_fermi_level_with_spin_orbit_per_eV_per_atom": 0.3, "dimensions_of_bonding": 3, "is_polar": true, "nearest_neighbours_Å": {"Tl–Pb": 3.26, "K–Tl": 3.63, "Rb–Tl": 3.67}, "neighbours": {"Rb": "5 Tl (4 at 3.67 and 1 at 3.88 Å), 4 Pb at 3.98 Å and 4 K at 4.67 Å", "K": "5 Tl (4 at 3.63 and 1 at 4.05 Å), 4 Pb at 3.85 Å and 4 Rb at 4.67 Å", "Tl1": "4 Pb at 3.26 Å, 4 K at 3.63 Å and 1 Rb at 3.88 Å", "Tl2": "4 Pb at 3.27 Å, 4 Rb at 3.67 Å and 1 K at 4.05 Å", "Pb": "4 Tl (2 at 3.26 and 2 at 3.27 Å), 4 Pb at 3.53 Å, 2 K at 3.85 Å and 2 Rb at 3.98 Å [cuboctahedron]"}, "lowest_mixture_of_other_formulas": [{"formula": "RbPb", "space_group": "I4_1/acd", "share_of_atoms": 0.333, "formation_energy_eV_per_atom": -0.366, "structure_is_from": "the Materials Project"}, {"formula": "KPb", "space_group": "I4_1/acd", "share_of_atoms": 0.333, "formation_energy_eV_per_atom": -0.368, "structure_is_from": "the Materials Project"}, {"formula": "Tl", "share_of_atoms": 0.333}], "energy_above_that_mixture_meV_per_atom": 1}, "structure": {"cell": {"a": 4.997, "c": 9.076}, "sites": [["Rb", "1a", 0, 0, 0], ["K", "1b", 0.5, 0.5, 0.3371], ["Tl", "1a", 0, 0, 0.4278], ["Tl", "1b", 0.5, 0.5, 0.891], ["Pb", "2c", 0.5, 0, 0.6593]], "relaxed_in": "r²SCAN", "before_relaxation": {"source": "a calculated one from the Open Quantum Materials Database", "space_group": "P4mm", "cell": {"a": 5.04, "c": 9.149}, "sites": [["Rb", "1a", 0, 0, 0], ["K", "1b", 0.5, 0.5, 0.3333], ["Tl", "1a", 0, 0, 0.4274], ["Tl", "1b", 0.5, 0.5, 0.8948], ["Pb", "2c", 0.5, 0, 0.6604]]}}, "notes_on_the_results": {"notes": ["The values with spin–orbit coupling rest on a further run, with no atom moved. All the others leave it out. In our tests on six compounds, our DFT code and VASP differed by 0.01 eV per atom on average in the coupling's effect on the formation energy. The coupling's change in the states at the Fermi level is only rough, above all near a band's edge, since its tetrahedra aren't corrected for the bands' curvature.", "No moments survive from a start with parallel spins.", "Its electrons could fill whole bands, but these overlap the next by at least 1.33 eV."]}, "run_times": {"relaxation_and_ground_state": ["The learned potential PET-MAD, first guess at the structure, which DFT may not use (6 atoms): 10 s on 4 vCPUs (AMD EPYC).", "Our DFT code, r²SCAN single point, 3 runs (6 atoms): from 8 s (150 k-points, light settings) to 15 s (150 k-points, spin-polarised, light settings) on 4 vCPUs (Intel Xeon), summing to 34 s.", "Our DFT code, r²SCAN relaxation (6 atoms, 192 k-points, 6 steps): 45 s on 4 vCPUs (Intel Xeon).", "Our DFT code, r²SCAN relaxation (6 atoms, 384 k-points, 6 steps): 9 s on 16 vCPUs (AMD EPYC).", "Our DFT code, r²SCAN single point with band energies (6 atoms, 192 k-points, bands at 123 k-points): 51 s on 4 vCPUs (Intel Xeon).", "Our DFT code, r²SCAN single point with density of states (6 atoms, 108 k-points, 864-point k-mesh for the density of states): 30 s on 4 vCPUs (Intel Xeon).", "Our DFT code, r²SCAN+SOC single point with density of states (6 atoms, 108 k-points, 864-point k-mesh for the density of states): 32 s on 16 vCPUs (Intel Xeon).", "Together these used 22 vCPU-minutes."]}}